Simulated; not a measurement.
{"formula": "MnCo5Zn6", "space_group": "Immm", "property": "electric field gradients and quadrupole couplings", "method": {"name": "r²SCAN", "program": "dft", "known_error": "In our tests on 74 crystals, none a known magnet or with a U, 83 quadrupole couplings lay typically 10% from the measured ones, but small ones can be far off, and in four salts with nearly degenerate d orbitals Fe's Mössbauer splittings were mostly 1.6 to 3 times too large."}, "notes": ["The gradients are for atoms at rest. Vzz is the tensor's principal value of largest size. A coupling is the size of eQVzz/h, for the isotope's tabulated quadrupole moment Q (Stone, IAEA, INDC(NDS)-0833, 2021). A site's number counts its element's sites in the structure's order.", "The gradients are those of the magnetic state, whose order, uneven filling of the orbitals or slight distortion can give a site a gradient or an asymmetry that the structure's symmetry forbids. Where it makes a site's atoms differ, the largest is given. An NQR line leaves out the hyperfine field of that order, which would split it.", "The remaining notes are on the crystal's structure and ground state.", "r²SCAN puts the magnetic metals Cr, Fe and Co too low in energy beside many of their compounds, so one that has been made can seem unstable, most of all where that element is among its competing phases.", "r²SCAN can give a metal moments that are too large, or that the real one lacks, and can choose the wrong order."], "caution": "Some of these results are doubtful; see the notes after them.", "values": {"sites": {"Mn": {"Vzz_1e21_V_per_m2": 4.63, "asymmetry": 0.0, "isotope": "55Mn", "quadrupole_coupling_size_MHz": 37.0, "highest_NQR_line_MHz": 11.1}, "Co1": {"Vzz_1e21_V_per_m2": -3.18, "asymmetry": 0.86, "Vzz_axis": "along b", "isotope": "59Co", "quadrupole_coupling_size_MHz": 32.3, "highest_NQR_line_MHz": 6.37}, "Co2": {"Vzz_1e21_V_per_m2": 2.2, "asymmetry": 0.93, "Vzz_axis": "along c", "isotope": "59Co", "quadrupole_coupling_size_MHz": 22.3, "highest_NQR_line_MHz": 4.34}, "Co3": {"Vzz_1e21_V_per_m2": 0.46, "asymmetry": 0.73, "Vzz_axis": "along c", "isotope": "59Co", "quadrupole_coupling_size_MHz": 4.64, "highest_NQR_line_MHz": 0.938}, "Zn1": {"Vzz_1e21_V_per_m2": -4.03, "asymmetry": 0.36, "isotope": "67Zn", "quadrupole_coupling_size_MHz": 11.9, "highest_NQR_line_MHz": 3.48}, "Zn2": {"Vzz_1e21_V_per_m2": -3.91, "asymmetry": 0.19, "isotope": "67Zn", "quadrupole_coupling_size_MHz": 11.5, "highest_NQR_line_MHz": 3.44}}}, "structure": {"cell": {"a": 3.181, "b": 7.89, "c": 11.846}, "sites": [["Mn", "2a", 0, 0, 0], ["Co", "2d", 0.5, 0, 0.5], ["Co", "4i", 0, 0, 0.3356], ["Co", "4j", 0.5, 0, 0.1735], ["Zn", "4h", 0, 0.2433, 0.5], ["Zn", "8l", 0, 0.2489, 0.1665]], "relaxed_in": "r²SCAN", "starting_structure": "a calculated one from the Alexandria database"}, "ground_state": {"method": "r²SCAN", "program": "dft", "energy_above_hull_meV_per_atom": 48, "magnetic_order": "antiferromagnetic"}, "notes_on_the_results": {"notes": ["By Löwdin's projections, Co1's d orbitals hold 7.88 electrons, and dxy + dx²−y² − (dxz + dyz)/2 − dz² is −0.22, with z along the axis of Vzz; Co2's d orbitals hold 7.86 electrons, and dxy + dx²−y² − (dxz + dyz)/2 − dz² is +0.18, with z along the axis of Vzz; Co3's d orbitals hold 7.91 electrons, and dxy + dx²−y² − (dxz + dyz)/2 − dz² is +0.11, with z along the axis of Vzz. These counts move charge from anions to cations, so they compare only between sites with like neighbours, and to about 0.03 electron. A positive imbalance makes Vzz more positive, but uneven p orbitals, which aren't counted, often outweigh it.", "At Mn, Zn1 and Zn2, a coarser mesh of k-points may change the gradient by up to a quarter, or by 0.04 × 10²¹ V/m² where it is small.", "Where the asymmetry is near 1, Vzz's sign and axis say little.", "The remaining notes are on the crystal's structure and ground state.", "The crystal's relaxation moved far from the starting structure."]}, "run_times": {"this_property": ["r²SCAN single point with electric field gradients, 2 runs (24 atoms, spin-polarised): 2.0 min (624 k-points) and 2.4 min (330 k-points) on 16 vCPUs (Intel Xeon).", "r²SCAN single point (24 atoms, 384 k-points, spin-polarised): 3.5 min on 16 vCPUs (Intel Xeon).", "Together these used 2.1 vCPU-hours."]}}